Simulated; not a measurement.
{"formula": "Rb2KV2F7", "space_group": "I4/mmm", "property": "effective masses", "method": {"name": "r²SCAN+U without spin–orbit coupling or phonons, as the bare bands' conductivity masses, averaged over each edge's carriers at 300 K", "program": "The DFT code and BoltzTraP2 26.3.1"}, "notes": ["A carrier's mass is the harmonic mean over directions.", "The distance to the next band is the least at one k-point, among the states within 0.1 eV of the edge.", "The moments are held in their order, which a real crystal may have lost at 300 K. Another order, even of nearly the same energy, can halve or double a heavy mass.", "Values are capped at 50 mₑ. A heavier mass is only rough, and the interpolation's noise can make it far too light.", "These masses can depend strongly on the U, and with the same U two codes differed by a quarter in one of our tests. Real carriers in such a crystal may hop as small polarons, which are left out.", "The remaining notes are on the crystal's structure and ground state.", "In our tests on five chlorides and bromides, the gap in r²SCAN with a U was up to 1.5 eV too narrow. We have tested no fluoride, whose gap may be several eV too narrow.", "r²SCAN+U can choose the wrong magnetic order, or give one to a crystal that really has none."], "caution": "Some of these results are doubtful; see the notes after them.", "values": {"electron_mass_mₑ": 0.57, "electron_masses_by_direction_mₑ": {"in the ab plane": 0.53, "along c": 0.68}, "electron_density_of_states_mass_mₑ": 0.57, "effective_density_of_conduction_states_at_300_K_per_cm3": 1.1e+19, "distance_to_the_next_conduction_band_of_its_spin_eV": 1.16, "hole_mass_mₑ": "over 50", "hole_masses_by_direction_mₑ": {"in the ab plane": 48, "along c": "over 50"}, "hole_density_of_states_mass_mₑ": 46, "effective_density_of_valence_states_at_300_K_per_cm3": 7.9e+21, "distance_to_the_next_valence_band_of_its_spin_eV": 0.0}, "structure": {"cell": {"a": 4.159, "c": 22.058}, "sites": [["Rb", "4e", 0, 0, 0.1846], ["K", "2a", 0, 0, 0], ["V", "4e", 0, 0, 0.406], ["F", "2b", 0, 0, 0.5], ["F", "4e", 0, 0, 0.3115], ["F", "8g", 0, 0.5, 0.0918]], "relaxed_in": "r²SCAN+U (U = 1 eV on V)", "starting_structure": "a calculated one from the Alexandria database"}, "ground_state": {"method": "r²SCAN+U", "program": "dft", "energy_above_hull_meV_per_atom": 2, "magnetic_order": "antiferromagnetic"}, "notes_on_the_results": {"notes": ["Holes: 47.7 mₑ in the ab plane and 250 along c, with a harmonic mean of 65. Their density-of-states mass, with all bands and valleys, is 46.5 mₑ. At the edge's own wavevector, the next band of its spin lies 0.01 eV lower. Among the states within 0.1 eV of the edge, that vertical distance falls to zero.", "The magnetic cell is twice as large as the crystal's primitive cell. That folds the bands, so the next band can be the same one, brought from another wavevector."], "on_the_method": {"known_error": "We have no test on magnets or on bands as narrow as its holes', whose masses depend strongly on the functional and the U, and whose real carriers often hop as small polarons."}}, "run_times": {"this_property": ["r²SCAN+U single point with band energies, 6 runs (24 atoms, 100 k-points, spin-polarised): from 10 s (bands at 1 k-point) to 4.2 min (bands at 320 k-points) on 16 vCPUs (Intel Xeon), summing to 9.0 min.", "BoltzTraP2, band interpolation and Boltzmann transport (24 atoms, 14 bands, 231 irreducible k-points): 5 s on 4 vCPUs (Intel Xeon).", "Together these used 2.4 vCPU-hours."]}}